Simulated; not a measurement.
{"formula": "BaSnS2", "space_group": "P2_1/c", "property": "dielectric response", "method": {"name": "r²SCAN perturbation theory for the field, and r²SCAN+rVV10 finite displacements for the vibrations, at 0 K", "program": "dft", "known_error": "In our tests against measurements, in r²SCAN, electronic permittivities of main-group and closed-shell compounds were typically 4% too high (65 crystals), and static ones under 20 were 4% off (85, mostly measured at room temperature)."}, "notes": ["The indices and the reflectance, at normal incidence, hold well below the gap and above the vibrations, and the polarisability is by Clausius and Mossotti's relation. A single permittivity is a mean over directions, and the single index and the reflectance follow from the mean electronic permittivity. The principal indices are listed lowest first, and the birefringence is their spread.", "Tensors have x along a and y in the plane of a and b, and a Born tensor is that of the atom at its site's listed position, with a row for each direction of the field. An element's sites are numbered in the structure's order.", "The listed frequencies are harmonic, at Γ and transverse, with each degenerate set given once. Stability away from Γ wasn't calculated.", "The values leave out spin–orbit coupling.", "The remaining notes are on the crystal's structure and ground state.", "The gap in r²SCAN+rVV10 is typically 20 to 30% too narrow, by our tests."], "values": {"static_permittivity": 15.2, "electronic_permittivity": 6.47, "ionic_permittivity": 8.73, "refractive_index": 2.54, "principal_refractive_indices": [2.488, 2.54, 2.601], "birefringence": 0.114, "reflectance_below_the_gap": 0.19, "electronic_polarisability_Å3_per_formula_unit": 17.8, "static_permittivity_tensor": [[13.9, 0, 0.5], [0, 17.1, 0], [0.5, 0, 14.6]], "electronic_permittivity_tensor": [[6.6, 0, -0.16], [0, 6.19, 0], [-0.16, 0, 6.62]], "born_charges_e": [{"site": "Ba", "mean": 2.8, "tensor": [[2.9, 0.35, 0.08], [0.02, 2.77, 0.1], [0.08, 0.18, 2.74]]}, {"site": "Sn", "mean": 2.34, "tensor": [[2.41, -0.26, -0.28], [-0.62, 2.05, 0.04], [-0.39, -0.56, 2.55]]}, {"site": "S1", "mean": -2.53, "tensor": [[-3.37, -0.03, -0.11], [-0.29, -2.13, 0.01], [0.02, -0.04, -2.09]]}, {"site": "S2", "mean": -2.61, "tensor": [[-1.94, -0.03, 0.31], [0.16, -2.69, -0.52], [0.3, -0.9, -3.19]]}], "infrared_active_frequencies_cm-1": [23, 57, 64, 71, 78, 85, 89, 103, 111, 174, 180, 191, 194, 203, 208, 218, 232, 233, 236, 266, 272], "permittivity_that_each_adds": [1.68, 0.02, 0.36, 0.15, 0.32, 0.34, 0.7, 0.05, 0.22, 0.12, 0.25, 1.25, 0.42, 0.36, 0.96, 0.28, 0.34, 0.44, 0.01, 0.43, 0.06], "other_optical_frequencies_cm-1": [30, 32, 38, 51, 58, 70, 77, 77, 79, 100, 104, 110, 175, 179, 192, 198, 200, 209, 213, 227, 237, 258, 267, 291], "highest_polar_longitudinal_frequency_cm-1": 309}, "structure": {"cell": {"a": 6.102, "b": 12.155, "c": 6.262, "beta": 97.26}, "sites": [["Ba", "4e", 0.063, 0.1188, 0.2594], ["Sn", "4e", 0.4527, 0.6317, 0.6979], ["S", "4e", 0.1311, 0.125, 0.7669], ["S", "4e", 0.4221, 0.6605, 0.1061]], "relaxed_in": "r²SCAN+rVV10", "starting_structure": "a measured one from the Crystallography Open Database"}, "ground_state": {"method": "r²SCAN+rVV10", "program": "dft", "energy_above_hull_meV_per_atom": 0, "magnetic_order": "none"}, "notes_on_the_results": {"notes": ["Of the 8.73 that the ions add to the mean permittivity, 1.68 comes from the vibration at 23 cm⁻¹ (kinetic energy 59% Ba, 23% Sn and 18% S), 1.25 from that at 191 cm⁻¹ (83% S and 11% Ba) and 0.96 from that at 208 cm⁻¹ (84% S and 14% Sn). The polar vibrations' mean frequency, weighted by what each adds and taken over inverse squares, is 50 cm⁻¹.", "The lowest optical vibration's kinetic energy is 59% Ba, 23% Sn and 18% S, and the highest one's 83% S and 16% Sn.", "The structure's symmetry forbids piezoelectricity."]}, "run_times": {"this_property": ["r²SCAN+rVV10 finite-difference Γ-point phonons with their ground state (16 atoms, 40 k-points): 2.3 min on 16 vCPUs (AMD EPYC).", "r²SCAN DFPT permittivity and Born charges with their ground state (16 atoms, 40 k-points, further k-points of its own for the field's response): 41 s on 16 vCPUs (AMD EPYC).", "Together these used 47 vCPU-minutes."]}}